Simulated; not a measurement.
{"formula": "MgAg", "space_group": "Pm-3m", "property": "a first look at the mean thermal expansion and, from orthorhombic up, each axis's", "method": {"name": "quasi-harmonic phonons in a learned potential, starting from the crystal as relaxed in r²SCAN", "program": "the learned potential PET-OMAD", "settings": {"potential": "PET-OMAD"}, "run_in": "PET-OMAD", "by_quantity": ["bulk modulus: PET-OMAD, Reuss's bound at 300 K, on a structure that the potential relaxed and DFT didn't", "Grüneisen parameter, linear thermal expansion: PET-OMAD, quasi-harmonic to first order, on a structure that the potential relaxed and DFT didn't, at 300 K", "heat capacity: PET-OMAD, quasi-harmonic to first order, at constant pressure, on a structure that the potential relaxed and DFT didn't, at 300 K"], "in_general": "The potential, not DFT, relaxes the crystal, whose phonons are calculated with it pulled and pushed. Grüneisen's relation gives the expansion, at the volume of 0 K. A potential's phonons can change erratically with strain. Which axis expands most is often wrong. The potential gives the forces and stresses. Our own scripts relax the crystal and take its compliance and force constants by finite differences, phonopy interpolates those, and the scripts sum over the modes.", "caveats": ["This first-order formula was chosen here over the full quasi-harmonic one because it matched measured expansions better, and this crystal may have been among those compared."]}, "values": {"mean_linear_thermal_expansion_at_300_K_by_a_learned_potential_in_10⁻⁶/K": 23.8, "mean_linear_thermal_expansion_from_300_to_1000_K_by_a_learned_potential_in_10⁻⁶/K": null, "mean_Grüneisen_parameter_at_300_K_by_a_learned_potential": 2.1, "thermal_pressure_coefficient_at_300_K_by_a_learned_potential_in_MPa/K": 4.65, "Reuss_bulk_modulus_at_300_K_by_a_learned_potential_in_GPa": "60.8 (and 67.2 at 0 K without vibrations)", "heat_capacity_at_constant_pressure_at_300_K_by_a_learned_potential_in_J/(K·mol_of_atoms)": 24.7, "thermal_expansion_along_a_at_300_K_by_a_learned_potential_in_10⁻⁶/K": 23.8, "thermal_expansion_along_b_at_300_K_by_a_learned_potential_in_10⁻⁶/K": 23.8, "thermal_expansion_along_c_at_300_K_by_a_learned_potential_in_10⁻⁶/K": 23.8}, "structure": {"cell": {"a": 3.304}, "sites": [["Mg", "1a", 0, 0, 0], ["Ag", "1b", 0.5, 0.5, 0.5]], "relaxed_in": "r²SCAN", "starting_structure": "a measured one from the Crystallography Open Database"}, "notes_on_the_results": {"notes": ["Thermal expansion, quasi-harmonic to first order, in the learned potential PET-OMAD, which learned PBEsol. The potential itself relaxed the crystal, to 17.65 Å³ per atom, and every value here is for that structure, which DFT didn't relax. The phonons are on a dense mesh, with the crystal pulled and pushed a little. It leaves out electrons, spins, defects, melting and other changes of phase, and any anharmonicity beyond the modes' shift with strain.", "At 300 K the mean linear coefficient is 23.8 × 10⁻⁶/K. The mean coefficient is 17.5 at 100 K, 22.5 at 200 K, 24.3 at 400 K, 24.5 at 500 K and 24.8 at 700 K. By 1000 K its mean length has changed by over 1.7%, beyond which this first-order theory isn't trusted. At face value, and if the crystal stays solid, it gives an average of 24.6 from 300 to 1000 K, which isn't counted as a result. The modes and the stiffness are kept as at 0 K, so a real crystal's coefficient usually rises further when hot.", "At 300 K the coefficient is the mean Grüneisen parameter, 2.10, times the heat capacity, 2.21 J/(K cm³), over three times the bulk modulus, 65.1 GPa by Reuss's bound, all at the volume that zero-point motion gives at 0 K. The first two multiply to the thermal pressure coefficient, by which the pressure rises at fixed volume: 4.65 MPa/K.", "The lower half of the modes, at 73 cm⁻¹ on average and with 94% of their kinetic energy on Ag, have a Grüneisen parameter of 2.29, and add 13.5 × 10⁻⁶/K to the mean coefficient. For the upper half (225 cm⁻¹, 94% on Mg) those are 1.90 and 10.3.", "Zero-point motion changes the static crystal's volume by +0.76%, and warming to 300 K by a further +1.61%. That takes the bulk modulus from the static crystal's 67.2 GPa to 60.8. The heat capacity at 300 K is 23.7 J/(K·mol of atoms) at constant volume, and 24.7 at constant pressure."]}, "run_times": {"this_calculation": ["The learned potential PET-OMAD, relaxation (2 atoms): 8 s on 4 vCPUs (Intel Xeon).", "The learned potential PET-OMAD, relaxation, and quasi-harmonic phonons in supercells (2-atom unit cell): 23 s on 4 vCPUs (Intel Xeon).", "Together these used 2.1 vCPU-minutes."]}}